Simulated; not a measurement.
{"formula": "CsLuW2O8", "space_group": "P2/c", "property": "Seebeck coefficient against doping and temperature", "of": {"carriers": "holes"}, "method": {"name": "Boltzmann equation at a constant relaxation time, on r²SCAN's bands with spin–orbit coupling", "program": "The DFT code and BoltzTraP2 26.3.1", "known_error": "In our only tests with gaps over 1 eV in r²SCAN, on three oxides and TiCoSb, whose gaps reach 2.2 eV, it fell short of all 14 measured coefficients, typically by a third. Our checks add no k-points between the lines that a note describes, so a value can occasionally be off by several times what they show, above all where many bands cross near an edge, as in a supercell."}, "notes": ["r²SCAN puts lutetium's filled 4f level too high, which may make the holes too heavy. In our tests on 66 wide-gap oxides of Lu, their conductivity mass in r²SCAN was typically 1.5 times that on HSE06's bands, and in 20 it was over twice that.", "Each mass is that of one parabolic band with as many holes and the same conductivity or Seebeck coefficient.", "While one sign of carrier conducts, the coefficient depends on how the relaxation time changes with energy, and not on its length. The second set of values has scattering in proportion to the density of states, which in doped crystals missed measurements by more, nearly always falling short, and sometimes had the wrong sign.", "Doping only moves the Fermi level in the static crystal's bands, which is crude at 10²¹ per cm³. Phonon drag and polarons are left out, and whether the crystal can be so doped or so heated isn't calculated.", "The remaining notes are on the crystal's structure and ground state.", "In a wide-gap oxide of Ti, V, Nb, Ta, Mo or W, the gap in r²SCAN is typically 0 to 15% below the measured edge of absorption, by our tests."], "caution": "Some of these results are doubtful; see the notes after them.", "values": {"net_doping_per_cm3": [1e+18, 1e+19, 1e+20, 1e+21], "seebeck_coefficient_microvolt_per_K": {"300 K": [756, 558, 361, 173], "600 K": [832, 634, 436, 240], "900 K": [864, 666, 467, 269]}, "seebeck_coefficient_with_scattering_by_density_of_states_microvolt_per_K": {"300 K": [713, 515, 317, 128], "600 K": [803, 605, 407, 214], "900 K": [846, 647, 449, 252]}, "seebeck_coefficient_by_axis_microvolt_per_K": {"best conducting": {"300 K": [756, 558, 360, 169], "600 K": [809, 611, 412, 213], "900 K": [834, 636, 437, 237]}, "second": {"300 K": [758, 559, 363, 185], "600 K": [875, 677, 479, 286], "900 K": [903, 704, 506, 308]}, "third": {"300 K": [760, 561, 363, 167], "600 K": [843, 645, 447, 253], "900 K": [903, 704, 506, 311]}}, "conductivity_over_relaxation_time_1e18_per_ohm_m_s": {"300 K": [0.002, 0.02, 0.2, 1.8], "600 K": [0.0013, 0.013, 0.13, 1.2], "900 K": [0.001, 0.01, 0.1, 0.96]}, "conductivity_over_relaxation_time_by_axis_1e18_per_ohm_m_s": {"best conducting": {"300 K": [0.0043, 0.043, 0.42, 3.8], "600 K": [0.0026, 0.026, 0.26, 2.4], "900 K": [0.0017, 0.017, 0.17, 1.6]}, "second": {"300 K": [0.0017, 0.017, 0.17, 1.4], "600 K": [0.0014, 0.014, 0.14, 1.3], "900 K": [0.0013, 0.013, 0.12, 1.2]}, "third": {"300 K": [9.2e-05, 0.00092, 0.0091, 0.083], "600 K": [6.2e-05, 0.00062, 0.0062, 0.058], "900 K": [5.2e-05, 0.00052, 0.0052, 0.051]}}, "fermi_level_below_the_valence_band_top_eV": {"300 K": [-0.18, -0.12, -0.06, 0.01], "600 K": [-0.41, -0.29, -0.17, -0.04], "900 K": [-0.65, -0.48, -0.3, -0.11]}, "conductivity_mass_in_electron_masses": {"300 K": [14, 14, 14, 16], "600 K": [21, 21, 21, 23], "900 K": [28, 28, 28, 29]}, "seebeck_mass_in_electron_masses": {"300 K": [7.7, 7.7, 7.7, 7.6], "600 K": [6.9, 6.9, 6.9, 6.7], "900 K": [5.9, 5.9, 5.9, 5.7]}, "highest_power_factor_over_relaxation_time_1e10_W_per_m_K2_s": {"300 K": 5.3, "600 K": 7.2, "900 K": 6.9}, "doping_at_that_power_factor_per_cm3": {"300 K": 1e+21, "600 K": 1e+21, "900 K": 1e+21}, "seebeck_coefficient_at_that_power_factor_microvolt_per_K": {"300 K": 173, "600 K": 240, "900 K": 269}, "gap_of_these_bands_eV": 3.8}, "structure": {"cell": {"a": 9.58, "b": 5.103, "c": 7.36, "beta": 95.17}, "sites": [["Cs", "2e", 0, 0.0868, 0.25], ["Lu", "2f", 0.5, 0.0211, 0.25], ["W", "4g", 0.3121, 0.482, 0.4987], ["O", "4g", 0.145, 0.3913, 0.9573], ["O", "4g", 0.2959, 0.183, 0.6224], ["O", "4g", 0.3346, 0.3442, 0.2662], ["O", "4g", 0.4496, 0.2535, 0.9754]], "relaxed_in": "r²SCAN", "starting_structure": "a measured one from the Crystallography Open Database"}, "ground_state": {"method": "r²SCAN", "program": "dft", "energy_above_hull_meV_per_atom": 0, "magnetic_order": "none"}, "notes_on_the_results": {"notes": ["The holes are so heavy that they may hop rather than move in bands, which the calculation assumes.", "The bands have a gap of 3.80 eV, against a gap of 3.85 eV without spin–orbit coupling.", "Within 0.3 eV of their top, the valence bands have maxima at Γ (one valley), at the zone-boundary point k = (0.5, 0, −0.5) (one valley, 0.05 eV lower), at the zone-boundary point k = (0.5, 0, 0) (one valley, 0.08 eV lower), at the zone-boundary point k = (0.5, 0, 0) (one valley, 0.14 eV lower) and further off at other points. Here k is in the reciprocal axes of the conventional cell. Valleys with a barrier of under 15 meV between them count as one. Where two bands cross, the interpolation can make the crossing look like a valley.", "The sums count the calculated bands' states within 1.2 eV of the band edges, with BoltzTraP2's limit on the Fermi function's argument (fd._FD_XMAX) set to 60. For the second set, our script finds the mean squared velocity at each energy in bins of 0.005 meV, on up to eight randomly shifted k-meshes.", "BoltzTraP2 interpolated the bands from 559 k-points that symmetry leaves distinct, and misses further points near the edges by about 1 meV. The crystal's lattice planes lie up to 9.5 Å apart, so each k-point near a band edge was put on a line of 16 across the zone, at right angles to those planes. As a check, the sums were repeated with lines of half as many, and with a Fourier series that is smoother from one line to the next, each time with other random shifts. That changes the given tables of Seebeck coefficients and conductivities by 2% or less, with a coefficient's size taken as at least 86 μV/K and at most 500.", "The values without an axis are for grains of all orientations side by side. In so low a symmetry the axes are the conductivity's principal ones, which are found anew at each doping and temperature. It can conduct under 5% as well along the third as it does at best, so the coefficient there is of little use.", "The highest power factor is sought among the dopings of 10¹⁷ to 10²¹ per cm³ that give the coefficient the carriers' own sign, and leave the Fermi level within 0.5 eV of the gap. At 300, 600 and 900 K it is still rising at one of those limits."]}, "run_times": {"this_property": ["r²SCAN+SOC single point with band energies, 2 runs (24 atoms, 32 k-points): 58 s (bands at 39 k-points) and 62 s (bands at 72 k-points) on 16 vCPUs (Intel Xeon).", "r²SCAN+SOC single point with band energies, 3 runs (24 atoms, 32 k-points): from 3.6 min to 4.4 min (both of those: bands at 161 k-points) on 16 vCPUs (Intel Xeon), summing to 12 min.", "BoltzTraP2, band interpolation and Boltzmann transport, 3 runs (24 atoms, 30 bands): from 29 s (283 irreducible k-points) to 39 s (559 irreducible k-points) on 4 vCPUs (AMD EPYC), summing to 1.7 min.", "BoltzTraP2, band interpolation and search for valleys (24 atoms, 30 bands, 83 irreducible k-points): 2 s on 4 vCPUs (Intel Xeon).", "Together these used 3.9 vCPU-hours."]}}